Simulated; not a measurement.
{"formula": "Ba2PtIrN2", "space_group": "Pmmm", "property": "relaxed structure and formation energy", "method": {"name": "r²SCAN", "program": "our DFT code", "known_error": "On compounds other than oxides and halides in our tests, it missed measured formation enthalpies by 0.06 eV per atom and volumes by 1.6% on average. Its competing phases and elements may have used one too. Put on one zero, their energies agreed within 0.13 meV per atom in nine of ten, but about one magnetic run in fifty ended in another state."}, "notes": ["A learned potential took the relaxation's first steps, and DFT finished it. No distortion of lower symmetry was looked for, except any that an order of spins or orbitals brings, so the crystal may be unstable against one.", "The values with spin–orbit coupling rest on a further run, with no atom moved. All the others leave it out. In our tests on six compounds, our DFT code and VASP differed by 0.01 eV per atom on average in the coupling's effect on the formation energy.", "The hull is built from a list of measured and predicted phases of these elements, in the same method. Most of those were relaxed by a learned potential and then loosely by DFT, which in a few left the potential's cell as it was.", "In our tests the cohesive energies of 22 transition metals missed by 0.4 eV per atom on average, and a compound carries its elements' errors in proportion.", "The states at the Fermi level are averaged over about 0.1 eV.", "A label such as N1 counts that element's sites, in the structure's order.", "The formation energy is relative to bcc Ba, fcc Pt, fcc Ir and N₂ molecules."], "structure": {"cell": {"a": 3.786, "b": 3.844, "c": 8.588}, "sites": [["Ba", "2q", 0, 0, 0.2539], ["Pt", "1f", 0.5, 0.5, 0], ["Ir", "1h", 0.5, 0.5, 0.5], ["N", "1b", 0.5, 0, 0], ["N", "1g", 0, 0.5, 0.5]], "relaxed_in": "r²SCAN", "before_relaxation": {"source": "a calculated one from the Open Quantum Materials Database", "space_group": "Pmmm", "cell": {"a": 3.815, "b": 3.868, "c": 8.598}, "sites": [["Ba", "2q", 0, 0, 0.2532], ["Pt", "1f", 0.5, 0.5, 0], ["Ir", "1h", 0.5, 0.5, 0.5], ["N", "1b", 0.5, 0, 0], ["N", "1g", 0, 0.5, 0.5]]}}, "values": {"formation_energy_eV_per_atom": -0.719, "energy_above_hull_meV_per_atom": 57, "cohesive_energy_eV_per_atom": 5.13, "band_gap_eV": 0.0, "states_at_fermi_level_per_eV_per_atom": 0.29, "unenhanced_sommerfeld_coefficient_mJ_per_K2_per_mol_of_atoms": 0.67, "density_g_per_cm3": 9.17, "volume_Å3_per_atom": 20.83, "magnetic_order": "none", "formation_energy_with_spin_orbit_eV_per_atom": -0.706, "band_gap_with_spin_orbit_eV": 0.0, "states_at_fermi_level_with_spin_orbit_per_eV_per_atom": 0.29, "dimensions_of_bonding": 3, "is_polar": false, "nearest_neighbours_Å": {"Ir–N": 1.89, "Pt–N": 1.92, "Ba–N": 2.86}, "neighbours": {"Ba": "4 N (2 at 2.86 and 2 at 2.89 Å), 4 Ir at 3.43 Å and 4 Pt at 3.47 Å", "Pt": "2 N at 1.92 Å (180° apart) and 8 Ba at 3.47 Å", "Ir": "2 N at 1.89 Å (180° apart) and 8 Ba at 3.43 Å", "N1": "2 Pt at 1.92 Å (180° apart) and 4 Ba at 2.89 Å [NPt₂Ba₄ octahedron, angles 82 to 98°]", "N2": "2 Ir at 1.89 Å (180° apart) and 4 Ba at 2.86 Å [NIr₂Ba₄ octahedron, angles 85 to 95°]"}, "shortest_distances_of_other_pairs_Å": {"Ba–Ba": 3.79, "Pt–Pt": 3.79, "Ir–Ir": 3.79}, "lowest_mixture_of_other_formulas": [{"formula": "Ba8Pt3Ir5N8", "space_group": "C2/m", "share_of_atoms": 0.571, "formation_energy_eV_per_atom": -0.761, "structure_is_from": "our own calculations"}, {"formula": "Ba3Pt2IrN3", "space_group": "C2/m", "share_of_atoms": 0.429, "formation_energy_eV_per_atom": -0.793, "structure_is_from": "our own calculations"}], "energy_above_that_mixture_meV_per_atom": 55}, "notes_on_the_results": {"notes": ["Through its 4 N, Ba shares edges with 2 Ba, and corners with 8 Ba (Ba–N–Ba 82 to 180°). That count leaves out Pt and Ir.", "The crystal lies 57 meV per atom above another structure of this formula, one from our own calculations in space group I4/mmm. That structure has a formation energy of −0.777 eV per atom and 21.7 Å³ per atom, and is listed with 6 atoms in its primitive cell. On its own mesh of k-points, that structure's gap is zero in r²SCAN (a full calculation may find another magnetic order, and a gap that differs by about 1 eV).", "No lower state came from starting with parallel or opposed spins."]}, "run_times": {"relaxation_and_ground_state": ["The learned potential PET-MAD, first guess at the structure, which DFT may not use (6 atoms): 10 s on 4 vCPUs (Intel Xeon).", "Our DFT code, r²SCAN single point, 15 runs: from 7 s (6 atoms, 252 k-points, light settings) to 35 s (12 atoms, 120 k-points, spin-polarised, light settings) on 4 vCPUs (AMD EPYC), summing to 3.8 min.", "Our DFT code, r²SCAN relaxation (6 atoms, 294 k-points, 6 steps): 12 s on 4 vCPUs (AMD EPYC).", "Our DFT code, r²SCAN single point with band energies (6 atoms, 360 k-points, bands at 324 k-points): 10 s on 16 vCPUs (AMD EPYC).", "Our DFT code, r²SCAN single point with density of states (6 atoms, 144 k-points, 1,152-point k-mesh for the density of states): 23 s on 4 vCPUs (AMD EPYC).", "Our DFT code, r²SCAN+SOC single point with density of states (6 atoms, 144 k-points, 1,152-point k-mesh for the density of states): 20 s on 16 vCPUs (AMD EPYC).", "Together these used 26 vCPU-minutes."]}}